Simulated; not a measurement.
{"formula": "HfMo2O8", "space_group": "P-31c", "property": "pair of antisites", "of": {"defect": "Hf and Mo on each other's sites", "charge": 0}, "method": {"name": "r²SCAN+rVV10 supercell, relaxed in a fixed cell", "program": "dft", "known_error": "It wasn't checked against measurement; in our tests larger cells changed it by up to 0.52 eV, and may change it by more where the two atoms aren't neighbours or leave their sites."}, "notes": ["Two nearby atoms of unlike elements, from among Hf and Mo, were exchanged in a supercell of 66 atoms that repeats every 10.1 Å, and all atoms were relaxed in the fixed cell.", "Only the neutral defect was calculated, though in a crystal with a gap a charged one may cost less.", "An element's sites are numbered in the order in which the structure lists them.", "The values leave out spin–orbit coupling.", "The remaining notes are on the crystal's structure and ground state.", "A real form can lie above another if it is made at high pressure or temperature. DFT can also misrank two forms, as r²SCAN puts rutile above anatase, and hcp Co above bcc.", "In a wide-gap oxide of Ti, V, Nb, Ta, Mo or W, the gap in r²SCAN+rVV10 is typically 0 to 15% below the measured edge of absorption, by our tests."], "values": {"energy_to_exchange_two_nearby_atoms_eV": 3.14}, "structure": {"cell": {"a": 10.069, "c": 11.401}, "sites": [["Hf", "2b", 0, 0, 0], ["Hf", "4f", "1/3", "2/3", 0.0296], ["Mo", "12i", 0.0166, 0.3429, 0.6529], ["O", "12i", 0.0052, 0.1693, 0.1047], ["O", "12i", 0.0514, 0.3643, 0.8001], ["O", "12i", 0.1634, 0.4966, 0.1307], ["O", "12i", 0.1618, 0.5008, 0.5721]], "relaxed_in": "r²SCAN+rVV10", "starting_structure": "a calculated one from the Materials Project"}, "ground_state": {"method": "r²SCAN+rVV10", "program": "dft", "energy_above_hull_meV_per_atom": 22, "magnetic_order": "none"}, "notes_on_the_results": {"notes": ["The cheapest pair is Hf2–Mo (3.75 Å), whose exchange takes 3.14 eV.", "The mean distance to the atoms that were nearest to each site goes from 2.06 to 1.92 Å with Mo on Hf2's site (6 O, which end at 1.75 to 2.16 Å) and from 1.77 to 2.02 Å with Hf on Mo's site (4 O, which end at 1.94 to 2.25 Å). The distances that shorten by 0.4 Å or more, to under 3.6 Å, are 1 Hf–O from 2.93 to 2.16 Å, 1 Mo–O from 2.93 to 2.01 Å, 1 Hf–Mo from 3.82 to 3.06 Å, 2 Mo–O from 3.94 to 3.45 Å, 3 O–O from 3.44 to 2.96 Å, 2 O–O from 3.75 to 3.29 Å and 4 more, which may include new bonds. One O atom moves by 0.7 Å.", "The crystal's gap in r²SCAN+rVV10 is 3.64 eV, and the swap leaves 2.0 electrons in it, about 0.5 eV above the valence band, and 2.0 empty states in it, about 2.3 eV above the valence band, and 4.0 empty states in it, about 2.9 eV above the valence band. Further filled levels lie up to about 0.1 eV above the valence band.", "A learned potential (PET-OMat) gave DFT its first guesses, and found no other low minimum by pushing the atoms around this pair, leaving aside any in which it goes back. Also relaxed: Hf2–Mo (3.84 Å), 0.12 eV higher; Hf1–Mo (3.80 Å), 0.12 eV higher.", "The remaining notes are on the crystal's structure and ground state.", "The crystal lies 22 meV per atom above another structure of this formula, one from the Materials Project in space group C2/c."]}, "run_times": {"this_property": ["The learned potential PET-OMat, relaxations of a supercell with an antisite pair (66 atoms, 3 defect positions): 2.1 min on 16 vCPUs (AMD EPYC).", "r²SCAN+rVV10 relaxation in a fixed cell, 4 runs (66 atoms, 2×2×2 k-mesh): from 23 s (7 steps) to 39 s (8 steps) on 16 vCPUs, summing to 2.2 min.", "r²SCAN+rVV10 single point, 11 runs (66 atoms): from 21 s to 77 s (both of those: 3×3×3 k-mesh) on 16 vCPUs, summing to 8.1 min.", "Together these used 3.3 vCPU-hours.", "Its runs, timed or not, include those on the perfect crystal."]}}